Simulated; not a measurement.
{"formula": "Sc6RhPd2", "space_group": "Immm", "property": "plasma frequency and Fermi velocity", "method": {"name": "r²SCAN", "program": "The DFT code and BoltzTraP2 26.3.1", "known_error": "In our tests on 28 metals, its plasma frequencies missed the measured ones by 13% in the median and were mostly too high, most of all in the magnets Fe and FeSn, at 1.7 and 2.6 times the measured."}, "notes": ["BoltzTraP2 interpolated the bands from 677 irreducible k-points. The sums over the Fermi surface are at 300 K, without spin–orbit coupling. The plasma frequency is Drude's, unscreened. All electrons are taken to have one mean free path λ, which isn't calculated. Correlations that make electrons heavier are left out.", "These are the figures of the magnetic order that is given, and can change much with that order."], "caution": "The crystal's structure or ground state is in some doubt; see the notes after the results.", "values": {"plasma_frequency_eV": 1.62, "rms_fermi_velocity_1e5_m_per_s": 1.61, "resistivity_times_mean_free_path_1e-16_ohm_m2": 34.1, "lowest_plasma_frequency_eV": 1.44, "highest_plasma_frequency_eV": 1.71, "resistivity_times_mean_free_path_along_best_axis_1e-16_ohm_m2": 29.7, "resistivity_times_mean_free_path_along_worst_axis_1e-16_ohm_m2": 42.1, "spin_polarisation_of_current_percent": -28}, "structure": {"cell": {"a": 8.732, "b": 9.027, "c": 9.185}, "sites": [["Sc", "8l", 0, 0.3313, 0.2836], ["Sc", "8m", 0.1754, 0, 0.2627], ["Sc", "8n", 0.1878, 0.2576, 0], ["Rh", "2a", 0, 0, 0], ["Rh", "2d", 0.5, 0, 0.5], ["Pd", "4e", 0.3432, 0, 0], ["Pd", "4h", 0, 0.1418, 0.5]], "relaxed_in": "r²SCAN", "starting_structure": "a calculated one from the Alexandria database"}, "ground_state": {"method": "r²SCAN", "program": "dft", "energy_above_hull_meV_per_atom": 65, "magnetic_order": "ferromagnetic", "kind_of_order_is_decided_in_this_method": false}, "notes_on_the_results": {"notes": ["The plasma frequency is 1.71 eV along c, 1.70 along b and 1.44 along a, with a root mean square of 1.62.", "The resistivity times λ is 29.7 × 10⁻¹⁶ Ω m² along c, 32.6 along b and 42.1 along a, with a harmonic mean of 34.1.", "The mean plasma frequency is 0.97 eV for the majority spin and 1.30 eV for the minority spin, which add in squares. In these sums the two spins have 0.42 and 0.36 states per eV and atom, with root-mean-square velocities of 1.32 and 1.89 × 10⁵ m/s. With one relaxation time, the current's spin polarisation is 28%, in favour of the minority spin.", "The remaining notes are on the crystal's structure and ground state.", "The magnetic order is undecided, since the lowest states are too close to rank with confidence. DFT often gives a metal weak moments that the real one lacks, so this one's may not be real."]}, "run_times": {"this_property": ["r²SCAN single point with band energies, 8 runs (18 atoms, 256 k-points, spin-polarised): from 84 s (bands at 46 k-points) to 5.1 min (bands at 320 k-points) on 16 vCPUs, summing to 21 min.", "BoltzTraP2, band interpolation and Boltzmann transport, 4 runs (18 atoms, 22 bands): from 6 s (46 irreducible k-points) to 14 s (677 irreducible k-points) on 4 vCPUs, summing to 32 s.", "Together these used 5.5 vCPU-hours."]}}